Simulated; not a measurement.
{"formula": "YScMg6", "space_group": "P4/mmm", "property": "Bader charges", "method": {"name": "r²SCAN, with Bader's analysis of the density", "program": "our DFT code", "known_error": "In our tests on over 100 crystals, our DFT code's and VASP's mean charges of an element differed by 0.01 e in the median, and by about 0.3 e at most, in perchlorates, where our DFT code's match a calculation with all the electrons."}, "notes": ["Sites are numbered by element in the order of the structure's list, and are given only where an element's atoms differ by 0.05 e or more.", "A Bader charge is not an oxidation state: in a salt it's usually smaller, and in an alloy it also counts how the atoms share the space.", "Our own script averages the atoms' charges, and gives any maximum of the density on a bond between two like atoms of a non-metal or metalloid to those atoms.", "Electrons between the atoms, as in an electride, count as an atom's unless the density has a maximum there."], "structure": {"cell": {"a": 5.086, "c": 7.259}, "sites": [["Y", "1a", 0, 0, 0], ["Sc", "1d", 0.5, 0.5, 0.5], ["Mg", "1b", 0, 0, 0.5], ["Mg", "1c", 0.5, 0.5, 0], ["Mg", "4i", 0, 0.5, 0.2608]], "relaxed_in": "r²SCAN", "starting_structure": "a calculated one from the Open Quantum Materials Database"}, "values": {"mean_charges_e": {"Y": 0.87, "Sc": 0.75, "Mg": -0.27}, "charges_of_unlike_sites_e": {"Mg1": 1.19, "Mg2": 1.06, "Mg3": -0.97}, "mean_basin_volumes_Å3": {"Y": 23.8, "Sc": 20.1, "Mg": 24.0}}, "ground_state": {"method": "r²SCAN", "program": "our DFT code", "energy_above_hull_meV_per_atom": 5, "magnetic_order": "none"}, "run_times": {"this_property": ["Our DFT code, r²SCAN single point with Bader charges (8 atoms, 490 k-points): 16 s on 4 vCPUs (AMD EPYC)."]}}